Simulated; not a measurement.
{"formula": "Li2AgAlF6", "space_group": "R3", "property": "spin–orbit splittings at the band edges", "method": {"name": "r²SCAN with spin–orbit coupling", "program": "dft", "known_error": "In our tests on 11 semiconductors with no atom heavier than tellurium, r²SCAN's split-off energies were typically 5% under the measured ones (in Carrier and Wei, arXiv:cond-mat/0403409), while its gaps are usually too narrow, and its spin splittings have had only one test against measurement (Sakano et al., arXiv:1205.3005)."}, "notes": ["The bands, and so the gap, were made self-consistent with spin–orbit coupling, with no atom moved.", "Coordinates of k are in the reciprocal axes of the conventional cell.", "The remaining notes are on the crystal's structure and ground state.", "r²SCAN puts Cu's and Ag's filled d levels too high, so such a compound's gap is typically 1 to 2 eV too narrow, and can close."], "values": {"r²SCAN_gap_without_the_coupling_eV": 3.81, "r²SCAN_gap_with_the_coupling_eV": 3.73, "valence_top_at": "near k = (0.48, −0.09, 0.43)", "conduction_bottom_at": "Γ", "valence_spin_splitting_meV": 14, "valence_spin_splitting_coefficient_α_eV_Å": 0.07, "conduction_spin_splitting_meV": 0, "conduction_spin_splitting_coefficient_α_eV_Å": "under 0.05"}, "structure": {"cell": {"a": 5.186, "c": 14.181}, "sites": [["Li", "3a", 0, 0, 0], ["Li", "3a", 0, 0, 0.4854], ["Ag", "3a", 0, 0, 0.2135], ["Al", "3a", 0, 0, 0.6941], ["F", "9b", 0.032, 0.6056, 0.281], ["F", "9b", 0.0513, 0.3591, 0.4279]], "relaxed_in": "r²SCAN", "starting_structure": "a calculated one from the Alexandria database"}, "ground_state": {"method": "r²SCAN", "program": "dft", "energy_above_hull_meV_per_atom": 46, "magnetic_order": "none"}, "notes_on_the_results": {"notes": ["Without the coupling, neither edge is a threefold level that lies clear of the other bands, so no split-off energy is given.", "Spins at the valence edge: the band's two branches lie 14 meV apart. The edge lies 0.145 Å⁻¹ from the zone-boundary point k = (0.5, 0, 0.5), where time reversal makes them meet, and 3.1 meV higher than the band there. Near that point they part by 2αk, with a linear coefficient α of 0.07 eV Å roughly across [1 −3 0] and next to nothing along it. The spins mix Rashba's pattern with Dresselhaus's. Their component along any one axis makes up at most 60% of their squared length, with each direction of k weighted by its splitting squared. But the spin–orbit field that splits the branches keeps less to one axis than the spins do, since they follow it more fully along some axes than along others. The field's share, which is the largest α² over the sum of α² along α's three principal axes, is 53%, and counts as the overall share. Rashba's pattern makes up 22% of the spins' squared length, with the same weights.", "Spins at the conduction edge: the band's two branches lie within 1 meV of each other. Near Γ they have no splitting that is linear in k, or one with a coefficient under 0.05 eV Å."]}, "run_times": {"this_property": ["r²SCAN+SOC single point with band energies (10 atoms, 98 k-points, with a search for the band edges over many further k-points): 17 s on 16 vCPUs (Intel Xeon)."]}}